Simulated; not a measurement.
{"formula": "Ca2Pd3PtGa4", "space_group": "P-4m2", "property": "electric field gradients and quadrupole couplings", "method": {"name": "r²SCAN", "program": "our DFT code", "known_error": "These runs use's own PAW data, which differ from the ground state's."}, "notes": ["The gradients are for atoms at rest. Vzz is the tensor's principal value of largest size. A coupling is the size of eQVzz/h, for the isotope's tabulated quadrupole moment Q (Stone, IAEA, INDC(NDS)-0833, 2021). A site's number counts its element's sites in the structure's order.", "Spin–orbit coupling is left out, which can move the gradients at and beside Pt. In our tests it moved some heavy elements' by next to nothing, and Bi's in Bi₂Se₃ by over half.", "We haven't compared a gradient at Pt with measurement, so the known error doesn't cover it."], "values": {"sites": {"Ca": {"Vzz_1e21_V_per_m2": 0.94, "asymmetry": 0.17, "isotope": "43Ca", "quadrupole_coupling_size_MHz": 0.924, "highest_NQR_line_MHz": 0.197}, "Pd1": {"Vzz_1e21_V_per_m2": 4.79, "asymmetry": 0.0, "isotope": "105Pd", "quadrupole_coupling_size_MHz": 76.4, "highest_NQR_line_MHz": 22.9}, "Pd2": {"Vzz_1e21_V_per_m2": -3.56, "asymmetry": 0.15, "isotope": "105Pd", "quadrupole_coupling_size_MHz": 56.8, "highest_NQR_line_MHz": 17.0}, "Pt": {"Vzz_1e21_V_per_m2": 5.97, "asymmetry": 0.0, "Vzz_axis": "along c"}, "Ga1": {"Vzz_1e21_V_per_m2": -4.46, "asymmetry": 0.0, "isotope": "69Ga", "quadrupole_coupling_size_MHz": 18.4, "highest_NQR_line_MHz": 9.21}, "Ga2": {"Vzz_1e21_V_per_m2": -3.9, "asymmetry": 0.0, "isotope": "69Ga", "quadrupole_coupling_size_MHz": 16.1, "highest_NQR_line_MHz": 8.06}, "Ga3": {"Vzz_1e21_V_per_m2": -4.76, "asymmetry": 0.73, "isotope": "69Ga", "quadrupole_coupling_size_MHz": 19.7, "highest_NQR_line_MHz": 10.7}}}, "structure": {"cell": {"a": 4.157, "c": 10.782}, "sites": [["Ca", "2g", 0, 0.5, 0.2503], ["Pd", "1a", 0, 0, 0], ["Pd", "2g", 0, 0.5, 0.6367], ["Pt", "1b", 0.5, 0.5, 0], ["Ga", "1c", 0.5, 0.5, 0.5], ["Ga", "1d", 0, 0, 0.5], ["Ga", "2g", 0, 0.5, 0.8684]], "relaxed_in": "r²SCAN", "starting_structure": "a calculated one from the Alexandria database"}, "ground_state": {"method": "r²SCAN", "program": "our DFT code", "energy_above_hull_meV_per_atom": 29, "magnetic_order": "none"}, "notes_on_the_results": {"notes": ["By Löwdin's projections in our DFT code, Pt's d orbitals hold 9.02 electrons, and dxy + dx²−y² − (dxz + dyz)/2 − dz² is −0.06, with z along the axis of Vzz. These counts move charge from anions to cations, so they compare only between sites with like neighbours, and to about 0.03 electron. A positive imbalance makes Vzz more positive, but uneven p orbitals, which aren't counted, often outweigh it.", "The gradient at Pd1, Pd2 and Pt is what is left of large parts that cancel. In our repeats of gradients over 0.3 × 10²¹ V/m² that passed our other checks, our DFT code's and VASP's sizes differed by over a quarter at 3 of 36 sites of Pd.", "At Ca, Pd1, Pd2, Ga1, Ga2 and Ga3, a coarser mesh of k-points may change the gradient by up to a quarter, or by 0.04 × 10²¹ V/m² where it is small."]}, "run_times": {"this_property": ["Our DFT code, r²SCAN single point with electric field gradients (10 atoms, 2,250 k-points): 3.1 min on 4 vCPUs (Intel Xeon).", "Our DFT code, r²SCAN single point with electric field gradients on a coarser k-mesh as a check (10 atoms, 968 k-points): 54 s on 4 vCPUs (Intel Xeon).", "Our DFT code, r²SCAN single point (10 atoms, 486 k-points): 43 s on 4 vCPUs (AMD EPYC).", "Together these used 19 vCPU-minutes."]}}